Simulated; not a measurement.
{"formula": "Y2FeAgC", "space_group": "P4/mmm", "property": "magnetocrystalline anisotropy and orbital moments", "method": {"name": "r²SCAN with spin–orbit coupling, in the projected form, by second variation, summed by tetrahedra", "program": "dft", "known_error": "On 20 ferromagnetic metals in our tests, given their measured structures and orders, it had the measured easy direction for 16 and the anisotropy constant within a factor of two for 10, but another order can reverse its sign. r²SCAN has no unique form for spins that can tilt. On 60 random magnets with small cells, in the DFT code but with smearing, older PAW data and coarser k-meshes, the spin–orbit part in its multicollinear form, which we trust less, differed from the projected form's by a median of 21%, and had the other sign for 6. In the projected form, second variation came within 10% of self-consistent runs for 56 of the 58 of those that had both."}, "notes": ["In the calculated order, spins are opposed in all of the Fe–Fe pairs at 3.74 Å and in none at 5.01 Å. The real crystal's pattern can be another.", "The anisotropy is for 0 K, and includes the dipolar energy. We haven't tested the orbital moments against measurements.", "The remaining notes are on the crystal's structure and ground state.", "r²SCAN can give a metal moments that are too large, or that the real one lacks, and can choose the wrong order."], "values": {"anisotropy_constant_MJ_per_m3": -0.14, "anisotropy_energy_meV_per_magnetic_atom": -0.084, "easy_plane_at_right_angles_to": "c", "direction_is_clear_of_the_k_point_error": true, "orbital_moments_μB": {"spins along c": {"Fe": 0.056, "Ag": -0.003}, "spins along a": {"Fe": 0.028, "Ag": -0.001}}}, "structure": {"cell": {"a": 5.007, "c": 3.743}, "sites": [["Y", "2e", 0, 0.5, 0.5], ["Fe", "1a", 0, 0, 0], ["Ag", "1c", 0.5, 0.5, 0], ["C", "1b", 0, 0, 0.5]], "relaxed_in": "r²SCAN", "starting_structure": "a calculated one from the Open Quantum Materials Database"}, "ground_state": {"method": "r²SCAN", "program": "dft", "energy_above_hull_meV_per_atom": 0, "magnetic_order": "antiferromagnetic"}, "notes_on_the_results": {"notes": ["Spin–orbit coupling is added to the collinear state by second variation. In r²SCAN the spin moments within atomic spheres are Fe ±2.03, Ag ±0.03 μB.", "The spins lie in the plane at right angles to c. Along c they cost 0.084 meV per magnetic atom more, so K = −0.144 MJ/m³, to within about 0.039 from the k-points and how they are summed.", "In meV per magnetic atom, the energy along a less that along c is made of −0.091 from spin–orbit coupling in second variation with smearing, +0.020 from removing the smearing and −0.013 from the dipolar fields between the atoms (without a sample's shape). Half the change in each element's spin–orbit energy is Y −0.027, Fe −0.012, Ag −0.052, C −0.002. That splits what two elements cause together equally between them, and would add up to the first part if second order were exact.", "Orbital moments are means over a site's atoms, projected on orthogonalised (Löwdin) atomic orbitals, in second variation, and positive where parallel to the atom's spin.", "The dipolar part is summed over the spin density of the run without spin–orbit coupling. It leaves out each atom's field on itself, taking an atom to be all the points that lie nearest to it. With touching spheres as the atoms, it would be −0.022 meV per magnetic atom, in place of −0.013.", "In its projected form, r²SCAN sees the spin density only along the direction that is being tested, so a tilt of the spins away from that direction has no exchange field.", "The finest k-mesh has 1,728 points. The directions' energies are summed on it by tetrahedra, which have no smearing but converge more slowly with the k-mesh. The density, the spin and orbital moments and the elements' shares have a Gaussian smearing of 0.1 eV. The PAW data and the cutoff, of 561 eV, are the defaults of the DFT code."]}, "run_times": {"this_property": ["r²SCAN single point (10 atoms, 216 k-points, spin-polarised): 43 s on 4 vCPUs (Intel Xeon).", "NumPy and SciPy, dipolar sum over the spin density: 9 s on 4 vCPUs (Intel Xeon).", "r²SCAN single point with force-theorem magnetic anisotropy, continued from the converged state (10 atoms, 216 k-points, 1,728-point k-mesh for the non-self-consistent bands, spin-polarised): 5.8 min on 4 vCPUs (Intel Xeon).", "Together these used 27 vCPU-minutes."]}}